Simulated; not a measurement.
{"formula": "MgCdSe2", "space_group": "Cm", "property": "second-order optical susceptibility", "method": {"name": "r²SCAN perturbation theory to third order, for the electrons at low frequency with the ions held, on the structure from r²SCAN+rVV10", "program": "The DFT code, with our own scripts for the figures over directions", "known_error": "In our tests on 17 crystals with gaps over 1.5 eV in r²SCAN, a main entry was typically 15% from the one measured with infrared light and at worst 3 times it, in NaNO₂, and small entries were far rougher."}, "notes": ["The response has local fields but no excitons, and keeps r²SCAN's own gap, which is about 2.1 eV on its k-mesh, though a mesh can miss the band edges.", "d is half of χ⁽²⁾, in Voigt's notation with x along a, y along b and z normal to both. Symmetry, and Kleinman's at low frequency, gives the entries that aren't listed, and all change sign in the inverted crystal.", "A powder's d is Kurtz and Perry's root mean square over orientations, which ignores phase matching. The largest d is a size, without its sign.", "Miller's ratio is the powder's d over the cube of the mean linear susceptibility.", "The remaining notes are on the crystal's structure and ground state.", "The gap in r²SCAN+rVV10 is typically 20 to 30% too narrow, by our tests."], "values": {"powder_d_pm_per_V": 10.7, "largest_d_with_pump_and_harmonic_polarised_alike_pm_per_V": 15.0, "light_polarised_for_that_d": "at θ = 80° from z and φ = 0° from x", "d_pm_per_V": {"d11": -13.6, "d32": 11.2, "d13": 7.59, "d12": 6.09, "d33": -6.02, "d31": -5.23}, "refractive_indices_for_light_polarised": {"at θ = 61° from z and φ = 0° from x": 2.267, "at θ = 29° from z and φ = 180° from x": 2.272, "along b": 2.282}, "miller_ratio_pm_per_V": 0.148}, "structure": {"cell": {"a": 14.108, "b": 4.259, "c": 7.348, "beta": 100.14}, "sites": [["Mg", "2a", 0, 0, 0], ["Mg", "2a", 0.2521, 0, 0.752], ["Cd", "2a", 0.5024, 0, 0.5028], ["Cd", "2a", 0.7501, 0, 0.2446], ["Se", "2a", 0.068, 0, 0.6984], ["Se", "2a", 0.312, 0, 0.4428], ["Se", "2a", 0.5593, 0, 0.1789], ["Se", "2a", 0.8154, 0, 0.9283]], "relaxed_in": "r²SCAN+rVV10", "starting_structure": "a calculated one from the Alexandria database"}, "ground_state": {"method": "r²SCAN+rVV10", "program": "dft", "energy_above_hull_meV_per_atom": 13, "magnetic_order": "none"}, "run_times": {"this_property": ["r²SCAN DFPT Raman tensors and χ⁽²⁾ with their ground state (8 atoms, 108 k-points, 600-point k-mesh for the density and further k-points of its own for the field's response): 15 min on 16 vCPUs (Intel Xeon)."]}}